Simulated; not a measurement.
{"formula": "Rh4PdAl5", "space_group": "P4/mmm", "property": "orbital make-up of the electronic states", "method": {"name": "r²SCAN, with Löwdin's projections of the states", "program": "our DFT code", "known_error": "In our tests on 61 crystals, our DFT code and VASP agreed within 0.05 eV on a centre and 1 point on a share nine times in ten, but another choice of orbitals often changes a share by 10 to 60% of itself, and typically moves a centre by 0.1 eV, or by 0.3 for an early metal's d and 0.7 for a metal's p."}, "notes": ["Our DFT code projects the states on free atoms' orbitals, made orthogonal by Löwdin's method, and our own script averages over energy, so counts and shares are approximate.", "A shell's centre is the mean energy of the middle 80% of its filled states, over all its element's atoms, and its marks are the means around their 10% and 90% points. Its count includes its share of the bonds, so a formally empty shell has one too.", "Energies are from the Fermi level, and states are counted down to −12 eV, or −17 for Al 3p. A shell may have gaps between its marks, so its centre is a mean and needn't be a level. Weight in a distant band can pull a mark far out, and the centre too.", "Densities of states are of both spins, and are converged to about 5%, except beside narrow peaks and in dips. Those at the Fermi level are averaged over about 0.1 eV, so beside a steep edge they take in its tail.", "The rest of the states lies in shells that aren't named, such as most elements' outer s, or in no orbital, as between the atoms. Most metals' empty p shells aren't projected on, so their neighbours' counts and shares take in part of that weight."], "structure": {"cell": {"a": 2.951, "c": 15.418}, "sites": [["Rh", "2g", 0, 0, 0.2058], ["Rh", "2g", 0, 0, 0.4025], ["Pd", "1a", 0, 0, 0], ["Al", "1d", 0.5, 0.5, 0.5], ["Al", "2h", 0.5, 0.5, 0.1061], ["Al", "2h", 0.5, 0.5, 0.3035]], "relaxed_in": "r²SCAN", "starting_structure": "a calculated one from the Alexandria database"}, "values": {"filled_shells": {"Rh 4d": {"electrons_per_atom": 8.5, "centre_eV": -3.43, "lower_mark_eV": -5.8, "upper_mark_eV": -1.8}, "Pd 4d": {"electrons_per_atom": 9.4, "centre_eV": -4.15, "lower_mark_eV": -6.1, "upper_mark_eV": -2.4}, "Al 3p": {"electrons_per_atom": 2.1, "centre_eV": -4.67, "lower_mark_eV": -8.1, "upper_mark_eV": -1.4}}, "states_at_the_fermi_level_per_eV_per_atom": 0.23, "mean_states_per_eV_per_atom_in_ranges_from_the_fermi_level": {"−1.5 to 0 eV": 0.25, "−0.3 to 0 eV": 0.28, "0 to 0.3 eV": 0.24, "0 to 1.5 eV": 0.36}, "shares_at_the_fermi_level_percent": {"Rh 4d": 49, "Al 3p": 30, "Pd 4d": 10, "the rest": 11}, "states_at_the_fermi_level_per_eV_per_atom_of_its_element": {"Rh 4d": 0.29, "Pd 4d": 0.23, "Al 3p": 0.14}}, "ground_state": {"method": "r²SCAN", "program": "our DFT code", "energy_above_hull_meV_per_atom": 19, "magnetic_order": "none"}, "notes_on_the_results": {"notes": ["Within 1.5 eV of the Fermi level the density of states, per eV and atom and averaged over about 0.1 eV, is highest (0.56) at +0.60 eV. Within 1.5 eV of the Fermi level it is lowest (0.18) at −0.75 eV."]}, "run_times": {"this_property": ["Our DFT code, r²SCAN single point with density of states (10 atoms, 432 k-points, 2,420-point k-mesh for the density of states): 12 s on 16 vCPUs (AMD EPYC)."]}}